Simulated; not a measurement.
{"formula": "Y2CdCl8", "space_group": "C2/m", "property": "band gap", "method": {"name": "HSE06, without phonons or spin–orbit coupling, but for the values that name the coupling", "program": "dft"}, "notes": ["HSE06's band edges were sought on its k-mesh, at points where the ground state's bands lie at or near their edges, and where its own levels pointed to a narrower gap. So a place that symmetry doesn't fix is usually taken from those bands, and is only rough.", "Coordinates of k are in the reciprocal axes of the conventional cell."], "structure": {"cell": {"a": 20.067, "b": 3.798, "c": 7.14, "beta": 93.46}, "sites": [["Y", "4i", 0.341, 0, 0.6725], ["Cd", "2a", 0, 0, 0], ["Cl", "4i", 0.1102, 0, 0.5348], ["Cl", "4i", 0.134, 0, 0.0419], ["Cl", "4i", 0.2601, 0, 0.3145], ["Cl", "4i", 0.4851, 0, 0.7539]], "relaxed_in": "r²SCAN+rVV10", "starting_structure": "a calculated one from the Alexandria database"}, "values": {"band_gap_eV": 5.03, "gap_type": "indirect", "valence_top_at": "near k = (1.03, 0.17, −0.39)", "conduction_bottom_at": "Γ", "least_direct_gap_eV": 5.17, "least_direct_gap_at": "near k = (0, 0.04, 0)", "band_gap_with_spin_orbit_eV": 5.02}, "ground_state": {"method": "r²SCAN+rVV10", "program": "dft", "energy_above_hull_meV_per_atom": 22, "band_gap_eV": 4.16, "magnetic_order": "none"}, "notes_on_the_results": {"notes": ["The gap with spin–orbit coupling is HSE06's, less the 0.01 eV that the coupling takes from the gap in r²SCAN on this structure."], "on_the_method": {"known_error": "In our tests on ten ionic halides to which it gave 4 to 6 eV, HSE06 was 1.1 to 2.6 eV narrower than the measured band gap."}}, "run_times": {"this_property": ["HSE06 single point with band energies (11 atoms, 25 k-points, bands at 7 k-points): 26 s on 16 vCPUs (Intel Xeon).", "r²SCAN single point, 2 runs (11 atoms): 7 s (36 k-points) and 20 s (144 k-points) on 4 vCPUs (Intel Xeon).", "r²SCAN single point with band energies (11 atoms, 36 k-points, bands at 99 k-points): 8 s on 16 vCPUs (Intel Xeon).", "r²SCAN single point with band energies, 2 runs (11 atoms, 36 k-points): 10 s (bands at 20 k-points) and 16 s (bands at 30 k-points) on 4 vCPUs (Intel Xeon).", "r²SCAN+SOC single point with band energies (11 atoms, 36 k-points, with a search for the band edges over many further k-points): 15 s on 16 vCPUs (Intel Xeon).", "Together these used 17 vCPU-minutes.", "Of these, the runs added for a study of the band edges with spin–orbit coupling (methods run: r²SCAN, r²SCAN+SOC) used 9.7 vCPU-minutes.", "A calculation may also rest on runs that weren't added for it."]}}